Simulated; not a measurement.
{"formula": "Y2MgS4", "space_group": "Pnma", "property": "refractive index and optical absorption", "method": {"name": "r²SCAN by independent particles, moved to HSE06's gap, without excitons, local fields, phonons or spin–orbit coupling", "program": "dft", "known_error": "In our tests on 54 crystals with direct gaps over 1.2 eV, it missed the refractive index measured below the gap by 3% on average, while Abbe numbers were about a quarter too high, and absorption near the edge was often only half the measured."}, "notes": ["The onsets share the error of HSE06's gap. In our tests on 150 semiconductors to which it gave 1 to 4 eV, HSE06 missed the measured gap by 0.3 eV on average, and was up to about 1 eV too narrow in ionic ones.", "The remaining notes are on the crystal's structure and ground state.", "The gap in r²SCAN is typically 20 to 30% too narrow, by our tests."], "caution": "The crystal's structure or ground state is in some doubt; see the notes after the results.", "structure": {"cell": {"a": 13.47, "b": 7.884, "c": 6.515}, "sites": [["Y", "4a", 0, 0, 0], ["Y", "4c", 0.2312, 0.25, 0.4924], ["Mg", "4c", 0.404, 0.25, 0.9204], ["S", "4c", 0.0692, 0.25, 0.7439], ["S", "4c", 0.4096, 0.25, 0.2864], ["S", "8d", 0.1701, 0.5099, 0.237]], "relaxed_in": "r²SCAN", "starting_structure": "a calculated one from the Materials Project"}, "values": {"refractive_index_at_long_wavelengths": 2.22, "electronic_permittivity": 4.93, "refractive_index_at_589_nm": 2.32, "refractive_index_at_589_nm_by_polarisation": {"along a": 2.32, "along b": 2.34, "along c": 2.3}, "birefringence_at_long_wavelengths": 0.024, "birefringence_at_589_nm": 0.034, "abbe_number": 17, "onset_of_direct_absorption_at_1_per_μm_eV": 3.97, "onset_above_band_gap_eV": 0.46, "onset_of_direct_absorption_at_10_per_μm_eV": 4.33, "direct_absorption_at_589_nm_per_μm": 0, "efficiency_of_an_ideal_solar_cell_0.5_μm_thick_by_direct_absorption_percent": 0.2}, "ground_state": {"method": "r²SCAN", "program": "dft", "energy_above_hull_meV_per_atom": 23, "magnetic_order": "none"}, "notes_on_the_results": {"notes": ["Every transition is moved up by 0.59 eV, which makes the least direct gap 3.51 eV, as in HSE06. That is also its band gap.", "The transition across r²SCAN's least direct gap, at Γ, is weak: its Kane energy 2|p|²/m is 0.10 eV, as a mean over polarisations (0.31 along a, 0.00 along b and 0.00 along c). The first transition at that point whose mean Kane energy is 1 eV or more lies 0.72 eV higher.", "Direct absorption that is under 1 per μm, but can still matter in a thick piece, begins at the least direct gap of 3.51 eV.", "Some polarisation reaches 1 per μm at 3.92 eV, and at 4.06 eV all of them do, a spread of 0.14 eV. By axis, it is first reached at 4.06 eV along a, 3.92 eV along b and 4.04 eV along c.", "Up to 11 eV, the mean ε₂, smoothed by 0.1 eV, has peaks of 7.1 at 5.5 eV and 7.8 at 7.5 eV.", "The remaining notes are on the crystal's structure and ground state.", "Another structure of this formula, one from the Materials Project in space group Fd-3m, lies 12 meV per atom below the crystal."]}, "run_times": {"this_property": ["HSE06 single point with band energies (28 atoms, 18 k-points, bands at 6 k-points): 31 s on 32 vCPUs (AMD EPYC).", "r²SCAN single point with independent-particle optics (28 atoms, 36 k-points, 18-point k-mesh for the optics, 278 bands, k·p interpolation between the k-points): 4.0 min on 4 vCPUs (AMD EPYC).", "r²SCAN single point with independent-particle optics (28 atoms, 36 k-points, 1 k-point for the optics, 96 empty bands): 64 s on 4 vCPUs (AMD EPYC).", "Together these used 37 vCPU-minutes."]}}